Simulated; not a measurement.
{"formula": "Na4Cd3MoO8", "space_group": "R-3m", "property": "Bader charges", "method": {"name": "r²SCAN, with Bader's analysis of the density", "program": "our DFT code", "known_error": "In our tests on over 100 crystals, our DFT code's and VASP's mean charges of an element differed by 0.01 e in the median, and by about 0.3 e at most, in perchlorates, where our DFT code's match a calculation with all the electrons."}, "notes": ["A Bader charge is not an oxidation state: in a salt it's usually smaller, and in an alloy it also counts how the atoms share the space.", "Our own script averages the atoms' charges, and gives any maximum of the density on a bond between two like atoms of a non-metal or metalloid to those atoms.", "The remaining notes are on the crystal's structure and ground state.", "The gap in r²SCAN is typically 20 to 30% too narrow, by our tests."], "values": {"mean_charges_e": {"Na": 0.87, "Cd": 1.24, "Mo": 2.81, "O": -1.25}, "mean_basin_volumes_Å3": {"Na": 8.2, "Cd": 14.8, "Mo": 8.7, "O": 14.4}}, "structure": {"cell": {"a": 6.625, "c": 15.899}, "sites": [["Na", "3a", 0, 0, 0], ["Na", "9e", 0.5, 0, 0], ["Cd", "9d", 0.5, 0, 0.5], ["Mo", "3b", 0, 0, 0.5], ["O", "6c", 0, 0, 0.2354], ["O", "18h", 0.1385, 0.8615, 0.5713]], "relaxed_in": "r²SCAN", "starting_structure": "a calculated one from the Alexandria database"}, "ground_state": {"method": "r²SCAN", "program": "our DFT code", "energy_above_hull_meV_per_atom": 77, "magnetic_order": "none"}, "run_times": {"this_property": ["Our DFT code, r²SCAN single point with Bader charges (16 atoms, 6×6×6 k-mesh): 23 s on 4 vCPUs (Intel Xeon)."]}}